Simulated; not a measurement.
{"formula": "CoRhAs6", "space_group": "C2/m", "property": "Bader charges", "method": {"name": "r²SCAN, with Bader's analysis of the density", "program": "our DFT code", "known_error": "In our tests on over 100 crystals, our DFT code's and VASP's mean charges of an element differed by 0.01 e in the median, and by about 0.3 e at most, in perchlorates, where our DFT code's match a calculation with all the electrons."}, "notes": ["Sites are numbered by element in the order of the structure's list, and are given only where an element's atoms differ by 0.05 e or more.", "A Bader charge is not an oxidation state: in a salt it's usually smaller, and in an alloy it also counts how the atoms share the space.", "Our own script averages the atoms' charges, and gives any maximum of the density on a bond between two like atoms of a non-metal or metalloid to those atoms.", "Electrons between the atoms, as in an electride, count as an atom's unless the density has a maximum there.", "The remaining notes are on the crystal's structure and ground state.", "r²SCAN puts the magnetic metals Cr, Fe and Co too low in energy beside many of their compounds, so one that has been made can seem unstable, most of all where that element is among its competing phases."], "caution": "The crystal's structure or ground state is in some doubt; see the notes after the results.", "structure": {"cell": {"a": 11.756, "b": 8.355, "c": 8.354, "beta": 134.68}, "sites": [["Co", "4e", 0.25, 0.25, 0], ["Rh", "4f", 0.25, 0.25, 0.5], ["As", "4i", 0.145, 0, 0.2943], ["As", "4i", 0.1507, 0, 0.9913], ["As", "8j", 0.0073, 0.3452, 0.6554], ["As", "8j", 0.1547, 0.3519, 0.1484]], "relaxed_in": "r²SCAN", "starting_structure": "a calculated one from the Alexandria database"}, "values": {"mean_charges_e": {"Co": 0.16, "Rh": -0.14, "As": 0.0}, "charges_of_unlike_sites_e": {"As1": 0.04, "As2": -0.05, "As3": 0.0, "As4": 0.0}, "mean_basin_volumes_Å3": {"Co": 11.6, "Rh": 16.8, "As": 19.4}}, "ground_state": {"method": "r²SCAN", "program": "our DFT code", "energy_above_hull_meV_per_atom": 9, "magnetic_order": "none"}, "notes_on_the_results": {"notes": ["The remaining notes are on the crystal's structure and ground state.", "The ground state's bands, in r²SCAN, touch or overlap only slightly, and that functional can close a real gap."]}, "run_times": {"this_property": ["Our DFT code, r²SCAN single point with Bader charges (16 atoms, 288 k-points): 74 s on 16 vCPUs (AMD EPYC)."]}}